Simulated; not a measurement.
{"series": "Responses to fields and strains: AlN with 8 X on cation sites and 8 Hf on cation sites, in a cell of 48 formula units, as a film at +1% strain", "what_changes": "the element X", "about": "These values are gathered from the members' own records, and the series may have further members that aren't given here. A pair of members is compared in the methods that have both. The methods disagree on it if two put it in opposite orders, each by more than any stated margin, and it's otherwise too close to tell if one is within that margin. Signs are counted likewise. A percentage is null where the mean size is within the margin. Agreement between methods doesn't show that they're right.", "quantities": [{"quantity": "the wurtzite phase's static permittivity along c", "methods_and_checks": ["DFT, for one domain at 0 K, from structures that the learned potential PET-MAD proposed. Each functional has its own relaxations. Against measurements, the static permittivity of stress-free cells in r²SCAN+rVV10 had errors of −35 to +15% (9 values) in AlN and its alloys."], "members": [{"member": "Mg", "r²SCAN+rVV10": 12.59, "r²SCAN": 12.53, "PBEsol": 13.57, "LDA": 13.4}, {"member": "Ca", "r²SCAN+rVV10": 12.84, "r²SCAN": 13.13, "PBEsol": 13.69, "LDA": 13.31}, {"member": "Zn", "r²SCAN+rVV10": 13.45, "r²SCAN": 13.5, "PBEsol": 14.55, "LDA": 14.22}], "agreement": {"margin": 0.05, "all methods": {"on_each_member's_sign": {"agree": 3, "disagree": 0}, "on_each_pair's_order": {"agree": 2, "disagree": 1}}, "r²SCAN against r²SCAN+rVV10": {"on_each_member's_sign": {"agree": 3, "disagree": 0}, "on_each_pair's_order": {"agree": 3, "disagree": 0}, "mean_difference": 0.0933, "mean_absolute_difference_as_percent_of_the_mean_size": 1.0, "mean_absolute_difference_in_changes_between_members_as_percent_of_their_mean_size": 40.7}, "PBEsol against r²SCAN+rVV10": {"on_each_member's_sign": {"agree": 3, "disagree": 0}, "on_each_pair's_order": {"agree": 3, "disagree": 0}, "mean_difference": 0.977, "mean_absolute_difference_as_percent_of_the_mean_size": 7.5, "mean_absolute_difference_in_changes_between_members_as_percent_of_their_mean_size": 29.1}, "LDA against r²SCAN+rVV10": {"on_each_member's_sign": {"agree": 3, "disagree": 0}, "on_each_pair's_order": {"agree": 2, "disagree": 1}, "mean_difference": 0.683, "mean_absolute_difference_as_percent_of_the_mean_size": 5.3, "mean_absolute_difference_in_changes_between_members_as_percent_of_their_mean_size": 39.5}}}, {"quantity": "the wurtzite phase's e33, in C/m²", "methods_and_checks": ["DFT, for one domain at 0 K, from structures that the learned potential PET-MAD proposed. Each functional has its own relaxations. Against measurements, the constants e of stress-free cells in r²SCAN+rVV10 had errors of −13 to +24% (14 values) in AlN and its alloys."], "members": [{"member": "Mg", "r²SCAN+rVV10": 2.72, "r²SCAN": 2.62, "PBEsol": 2.84, "LDA": 2.98}, {"member": "Ca", "r²SCAN+rVV10": 1.97, "r²SCAN": 1.83, "PBEsol": 2.11, "LDA": 2.27}, {"member": "Zn", "r²SCAN+rVV10": 2.4, "r²SCAN": 2.31, "PBEsol": 2.54, "LDA": 2.65}], "agreement": {"margin": 0.015, "all methods": {"on_each_member's_sign": {"agree": 3, "disagree": 0}, "on_each_pair's_order": {"agree": 3, "disagree": 0}}, "r²SCAN against r²SCAN+rVV10": {"on_each_member's_sign": {"agree": 3, "disagree": 0}, "on_each_pair's_order": {"agree": 3, "disagree": 0}, "mean_difference": -0.11, "mean_absolute_difference_as_percent_of_the_mean_size": 4.7, "mean_absolute_difference_in_changes_between_members_as_percent_of_their_mean_size": 6.7}, "PBEsol against r²SCAN+rVV10": {"on_each_member's_sign": {"agree": 3, "disagree": 0}, "on_each_pair's_order": {"agree": 3, "disagree": 0}, "mean_difference": 0.133, "mean_absolute_difference_as_percent_of_the_mean_size": 5.6, "mean_absolute_difference_in_changes_between_members_as_percent_of_their_mean_size": 2.7}, "LDA against r²SCAN+rVV10": {"on_each_member's_sign": {"agree": 3, "disagree": 0}, "on_each_pair's_order": {"agree": 3, "disagree": 0}, "mean_difference": 0.27, "mean_absolute_difference_as_percent_of_the_mean_size": 11.4, "mean_absolute_difference_in_changes_between_members_as_percent_of_their_mean_size": 6.7}}}, {"quantity": "the wurtzite phase's d33 with its plane clamped, in pm/V", "methods_and_checks": ["DFT, for one domain at 0 K, from structures that the learned potential PET-MAD proposed. Each functional has its own relaxations. Against measurements, the constants d of stress-free cells in r²SCAN+rVV10 had errors of −22 to +28% (9 values) in AlN and its alloys."], "members": [{"member": "Mg", "r²SCAN+rVV10": 13.26, "r²SCAN": 12.63, "PBEsol": 15.58, "LDA": 15.88}, {"member": "Ca", "r²SCAN+rVV10": 9.57, "r²SCAN": 8.91, "PBEsol": 11.33, "LDA": 11.8}, {"member": "Zn", "r²SCAN+rVV10": 9.95, "r²SCAN": 9.56, "PBEsol": 11.55, "LDA": 11.53}], "agreement": {"margin": 0.05, "all methods": {"on_each_member's_sign": {"agree": 3, "disagree": 0}, "on_each_pair's_order": {"agree": 2, "disagree": 1}}, "r²SCAN against r²SCAN+rVV10": {"on_each_member's_sign": {"agree": 3, "disagree": 0}, "on_each_pair's_order": {"agree": 3, "disagree": 0}, "mean_difference": -0.56, "mean_absolute_difference_as_percent_of_the_mean_size": 5.1, "mean_absolute_difference_in_changes_between_members_as_percent_of_their_mean_size": 7.3}, "PBEsol against r²SCAN+rVV10": {"on_each_member's_sign": {"agree": 3, "disagree": 0}, "on_each_pair's_order": {"agree": 3, "disagree": 0}, "mean_difference": 1.89, "mean_absolute_difference_as_percent_of_the_mean_size": 17.3, "mean_absolute_difference_in_changes_between_members_as_percent_of_their_mean_size": 19.5}, "LDA against r²SCAN+rVV10": {"on_each_member's_sign": {"agree": 3, "disagree": 0}, "on_each_pair's_order": {"agree": 2, "disagree": 1}, "mean_difference": 2.14, "mean_absolute_difference_as_percent_of_the_mean_size": 19.6, "mean_absolute_difference_in_changes_between_members_as_percent_of_their_mean_size": 28.2}}}, {"quantity": "the wurtzite phase's thickness coupling kt², in %", "methods_and_checks": ["DFT, for one domain at 0 K, from structures that the learned potential PET-MAD proposed. Each functional has its own relaxations. Against measurements, the coupling of stress-free cells in r²SCAN+rVV10 had errors of −4 to +94% (7 values) in AlN and its alloys."], "members": [{"member": "Mg", "r²SCAN+rVV10": 24.4, "r²SCAN": 23.0, "PBEsol": 26.9, "LDA": 28.5}, {"member": "Ca", "r²SCAN+rVV10": 14.2, "r²SCAN": 12.3, "PBEsol": 16.5, "LDA": 18.5}, {"member": "Zn", "r²SCAN+rVV10": 16.7, "r²SCAN": 15.6, "PBEsol": 18.5, "LDA": 19.5}], "agreement": {"margin": 0.15, "all methods": {"on_each_member's_sign": {"agree": 3, "disagree": 0}, "on_each_pair's_order": {"agree": 3, "disagree": 0}}, "r²SCAN against r²SCAN+rVV10": {"on_each_member's_sign": {"agree": 3, "disagree": 0}, "on_each_pair's_order": {"agree": 3, "disagree": 0}, "mean_difference": -1.47, "mean_absolute_difference_as_percent_of_the_mean_size": 8.0, "mean_absolute_difference_in_changes_between_members_as_percent_of_their_mean_size": 7.8}, "PBEsol against r²SCAN+rVV10": {"on_each_member's_sign": {"agree": 3, "disagree": 0}, "on_each_pair's_order": {"agree": 3, "disagree": 0}, "mean_difference": 2.2, "mean_absolute_difference_as_percent_of_the_mean_size": 11.9, "mean_absolute_difference_in_changes_between_members_as_percent_of_their_mean_size": 6.9}, "LDA against r²SCAN+rVV10": {"on_each_member's_sign": {"agree": 3, "disagree": 0}, "on_each_pair's_order": {"agree": 3, "disagree": 0}, "mean_difference": 3.73, "mean_absolute_difference_as_percent_of_the_mean_size": 20.3, "mean_absolute_difference_in_changes_between_members_as_percent_of_their_mean_size": 14.7}}}, {"quantity": "the wurtzite phase's C33, in GPa", "methods_and_checks": ["DFT, for one domain at 0 K, from structures that the learned potential PET-MAD proposed. Each functional has its own relaxations. Against measurements, the stiffness of stress-free cells in r²SCAN+rVV10 had errors of −16 to +14% (19 values) in AlN and its alloys."], "members": [{"member": "Mg", "r²SCAN+rVV10": 205.0, "r²SCAN": 207.0, "PBEsol": 182.0, "LDA": 188.0}, {"member": "Ca", "r²SCAN+rVV10": 206.0, "r²SCAN": 206.0, "PBEsol": 186.0, "LDA": 192.0}, {"member": "Zn", "r²SCAN+rVV10": 242.0, "r²SCAN": 242.0, "PBEsol": 220.0, "LDA": 230.0}], "agreement": {"margin": 1.5, "all methods": {"on_each_member's_sign": {"agree": 3, "disagree": 0}, "on_each_pair's_order": {"agree": 2, "disagree": 0, "too_close_to_tell": 1}}, "r²SCAN against r²SCAN+rVV10": {"on_each_member's_sign": {"agree": 3, "disagree": 0}, "on_each_pair's_order": {"agree": 2, "disagree": 0, "too_close_to_tell": 1}, "mean_difference": 0.667, "mean_absolute_difference_as_percent_of_the_mean_size": 0.3, "mean_absolute_difference_in_changes_between_members_as_percent_of_their_mean_size": 5.4}, "PBEsol against r²SCAN+rVV10": {"on_each_member's_sign": {"agree": 3, "disagree": 0}, "on_each_pair's_order": {"agree": 2, "disagree": 0, "too_close_to_tell": 1}, "mean_difference": -21.7, "mean_absolute_difference_as_percent_of_the_mean_size": 10.0, "mean_absolute_difference_in_changes_between_members_as_percent_of_their_mean_size": 8.1}, "LDA against r²SCAN+rVV10": {"on_each_member's_sign": {"agree": 3, "disagree": 0}, "on_each_pair's_order": {"agree": 2, "disagree": 0, "too_close_to_tell": 1}, "mean_difference": -14.3, "mean_absolute_difference_as_percent_of_the_mean_size": 6.6, "mean_absolute_difference_in_changes_between_members_as_percent_of_their_mean_size": 13.5}}}]}